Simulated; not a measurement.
{"formula": "InGaP2", "space_group": "P-4m2", "property": "band gap's change with temperature", "method": {"name": "the non-adiabatic theory of Allen, Heine and Cardona, with r²SCAN's electrons and harmonic phonons from displaced atoms in a supercell, and a learned potential's thermal expansion", "program": "VASP 6.6.1, with our DFT code for the Born charges, the electronic permittivity and the expansion's effect on the gap; UPET 0.3.1 for the learned potentials; phonopy 4.13.0 to test the phonons; and our own scripts for the force constants, the longest polar waves, Fröhlich's estimate and the expansion", "known_error": "In our tests on tetrahedral group IV, III–V and II–VI semiconductors, 12 slopes near 300 K were typically 12% off measurement, mostly too gentle, and 15 zero-point shifts 40% off (most against the values in Miglio et al., arXiv:2011.12765), mostly too large in size, but other crystals may err far more: in LiH the method missed nearly all of the gap's measured fall from 0 to 300 K."}, "notes": ["Each shift, and each change of the cell, is from the static crystal, whose atoms are at rest. A band edge's shift is positive upward in energy. The edges' wave vectors are the ground state's, and a real or warm crystal may order its valleys otherwise. Excitons, spin–orbit coupling and the phonons' anharmonicity are left out.", "The thermal expansion is by the quasi-harmonic approximation to first order, in the learned potential PET-OMAD, on a structure that the potential relaxed and DFT didn't. Its strains are put on the cell that is given, and DFT gives their effect on the gap.", "Such potentials' expansions are typically 10 to 20% off measurement, and sometimes far more, and they often err on which axis expands more.", "The phonons were calculated in one supercell, of 64 atoms and with one wave vector for its electrons, and interpolated to a mesh of 28×28×20, with a correction for longer polar waves.", "The interpolation has the atoms' dipoles but not their quadrupoles, which overstates the piezoelectric coupling to sound, and can steepen the gap's fall by a few hundredths of a meV/K.", "Fröhlich's binding, αħω, is what the field of the polar phonons alone would give a carrier at its band edge, and is only for comparison. Its mass is the square of the mean of √m over directions and over the edge's bands, a polar phonon's energy from the edge.", "The gap at 300 K is the ground state's gap plus the shift, so it has that gap's error.", "The remaining notes are on the crystal's structure and ground state.", "The gap in r²SCAN is typically 20 to 30% too narrow, by our tests."], "caution": "The crystal's structure or ground state is in some doubt; see the notes after the results.", "structure": {"cell": {"a": 4.002, "c": 5.718}, "sites": [["In", "1a", 0, 0, 0], ["Ga", "1c", 0.5, 0.5, 0.5], ["P", "2g", 0, 0.5, 0.2714]], "relaxed_in": "r²SCAN", "starting_structure": "an ordered model of a disordered alloy, made by putting other elements into a structure from the Materials Project or the Crystallography Open Database and relaxing it with the learned potential PET-OMat"}, "values": {"slope_at_300_K_meV_per_K": -0.38, "zero_point_shift_meV": -79, "shift_at_300_K_meV": -151, "change_from_0_to_300_K_meV": -72, "band_gap_at_300_K_in_r²SCAN_eV": 1.21, "by_vibrations_at_a_fixed_lattice": {"slope_at_300_K_meV_per_K": -0.28, "zero_point_shift_meV": -50, "shift_at_300_K_meV": -110}, "by_thermal_expansion": {"slope_at_300_K_meV_per_K": -0.09, "zero_point_shift_meV": -28, "shift_at_300_K_meV": -41}, "valence_edge_at_a_fixed_lattice": {"at": "Γ", "slope_at_300_K_meV_per_K": 0.12, "zero_point_shift_meV": 25, "shift_at_300_K_meV": 49}, "conduction_edge_at_a_fixed_lattice": {"at": "Γ", "slope_at_300_K_meV_per_K": -0.17, "zero_point_shift_meV": -25, "shift_at_300_K_meV": -61}, "frohlich_coupling": {"hole": 0.24, "electron": 0.13}, "frohlich_binding_meV": {"hole": 10, "electron": 6}, "frohlich_mass_m_e": {"hole": 0.37, "electron": 0.11}, "mean_electronic_permittivity": 9.7, "mean_static_permittivity": 12.3, "mean_polar_phonon_meV": 44, "mean_phonon_meV": 28, "rms_displacement_along_one_axis_pm": {"P": {"0 K": 4.8, "300 K": 8.6}, "Ga": {"0 K": 4.3, "300 K": 9.0}, "In": {"0 K": 3.9, "300 K": 9.3}}, "volume_change_in_a_learned_potential_percent": {"0 K": 0.47, "300 K": 0.65}, "axes_change_at_300_K_in_a_learned_potential_percent": {"a": 0.13, "c": 0.38}}, "measured": ["Measured on Ga0.5In0.5P (alloy, F-43m): band gap 1.9 eV (298 K, direct, random alloy (disordered Ga/In)).", "Measured on InGaP2 (alloy, F-43m): band gap 1.9 eV (295 K)."], "ground_state": {"method": "r²SCAN", "program": "our DFT code", "energy_above_hull_meV_per_atom": 29, "band_gap_eV": 1.36, "magnetic_order": "none"}, "notes_on_the_results": {"notes": ["A second learned potential, PET-MAD, gives its own expansion, likewise of a structure that it relaxed, which moves the gap by −28 meV at 0 K and −44 meV at 300 K, with a slope of −0.105 meV/K.", "Halving that mesh moves the shifts at 0 and 300 K by 4 and 2 meV, and the slope by 0.01 meV/K.", "In VASP's runs for the vibrations, the gap between the wave vectors of the ground state's edges is 1.35 eV before any shift.", "The remaining notes are on the crystal's structure and ground state.", "Another structure of this formula, one from Alexandria in space group I-42d, lies 17 meV per atom below the crystal."]}, "run_times": {"this_property": ["Our DFT code, r²SCAN single point, 8 runs (4 atoms): from 5 s (256 k-points) to 6 s (392 k-points) on 4 vCPUs (AMD EPYC), summing to 47 s.", "Our DFT code, r²SCAN DFPT permittivity and Born charges with their ground state (4 atoms, 256 k-points, 864-point k-mesh for the density and further k-points of its own for the field's response): 60 s on 4 vCPUs (AMD EPYC).", "The learned potential PET-OMAD, relaxation, and quasi-harmonic phonons in supercells (4-atom unit cell): 54 s on 4 vCPUs (AMD EPYC).", "Our DFT code, r²SCAN single point with band energies, 8 runs (4 atoms, 96 k-points): from 5 s (bands at 4 k-points) to 8 s (bands at 64 k-points) on 4 vCPUs (AMD EPYC), summing to 52 s.", "The learned potential PET-MAD, relaxation, and quasi-harmonic phonons in supercells (4-atom unit cell): 45 s on 4 vCPUs (AMD EPYC)."]}}